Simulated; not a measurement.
{"formula": "AgZn4", "space_group": "Immm", "property": "Bader charges", "method": {"name": "r²SCAN, with Bader's analysis of the density", "program": "our DFT code", "known_error": "In our tests on over 100 crystals, our DFT code's and VASP's mean charges of an element differed by 0.01 e in the median, and by about 0.3 e at most, in perchlorates, where our DFT code's match a calculation with all the electrons."}, "notes": ["Sites are numbered by element in the order of the structure's list, and are given only where an element's atoms differ by 0.05 e or more.", "A Bader charge is not an oxidation state: in a salt it's usually smaller, and in an alloy it also counts how the atoms share the space.", "Our own script averages the atoms' charges, and gives any maximum of the density on a bond between two like atoms of a non-metal or metalloid to those atoms.", "Electrons between the atoms, as in an electride, count as an atom's unless the density has a maximum there."], "values": {"mean_charges_e": {"Ag": -0.33, "Zn": 0.08}, "charges_of_unlike_sites_e": {"Zn1": 0.03, "Zn2": 0.13}, "mean_basin_volumes_Å3": {"Ag": 17.7, "Zn": 14.1}}, "structure": {"cell": {"a": 2.948, "b": 3.674, "c": 13.667}, "sites": [["Ag", "2a", 0, 0, 0], ["Zn", "4i", 0, 0, 0.2017], ["Zn", "4i", 0, 0, 0.3961]], "relaxed_in": "r²SCAN", "starting_structure": "a calculated one from the Alexandria database"}, "ground_state": {"method": "r²SCAN", "program": "our DFT code", "energy_above_hull_meV_per_atom": 37, "magnetic_order": "none"}, "notes_on_the_results": {"notes": ["The remaining notes are on the crystal's structure and ground state.", "The crystal's relaxation began in space group P-1 with 5 atoms in the primitive cell, and ended within 0.03 Å of the higher symmetry of space group Immm."]}, "run_times": {"this_property": ["Our DFT code, r²SCAN single point with Bader charges (5 atoms, 1,188 k-points): 50 s on 4 vCPUs (Intel Xeon)."]}}